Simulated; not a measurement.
{"formula": "Sc3CoGa5", "space_group": "P-62m", "property": "dilute substitutional solute", "of": {"solute": "Cu"}, "method": {"name": "r²SCAN supercell, relaxed in a fixed cell and corrected for its strain", "program": "dft", "known_error": "In pure non-magnetic metals, plain r²SCAN missed 22 measured heats of solution by 0.13 eV on average and up to 0.5, 32 changes of volume by 0.6 Å³ and up to 3.8, with transition metals' the worst, and 18 bindings with a vacancy by 0.07 eV and up to 0.2, and all three heats at saturation were 0.3 to 0.7 eV too high; no compound was checked."}, "notes": ["One atom of Cu took the place of one of Co or Ga or Sc in a supercell of 54 atoms that repeats every 10.4 Å, and the atoms were relaxed in the fixed cell. Each of four unlike sites was calculated.", "An element's sites are numbered in the order in which the structure lists them."], "caution": "The crystal's structure or ground state is in some doubt; see the notes after the results.", "structure": {"cell": {"a": 6.574, "c": 4.014}, "sites": [["Sc", "3f", 0.403, 0, 0], ["Co", "1a", 0, 0, 0], ["Ga", "2d", "1/3", "2/3", 0.5], ["Ga", "3g", 0.7636, 0, 0.5]], "relaxed_in": "r²SCAN", "starting_structure": "a guess, made by putting other elements into another crystal's structure, and relaxing or resizing it with learned potentials"}, "values": {"replaces": "Co", "heat_of_solution_from_its_element_eV": -0.85, "chemical_potential_of_the_replaced_atom_for_that_heat_from_its_element_eV": -0.62, "heat_of_solution_at_saturation_eV": -0.44, "change_of_volume_Å3_per_solute_atom": 2.5}, "ground_state": {"method": "r²SCAN", "program": "dft", "energy_above_hull_meV_per_atom": 0, "magnetic_order": "none"}, "notes_on_the_results": {"notes": ["Its heat of solution on Co is −0.85 eV, counted from fcc Cu (space group Fm-3m), so dissolving it gives off heat. That is for the growth of the host that favours the solute most, with a chemical potential, counted from the element at 0 K, of −0.62 eV for Co, in equilibrium with solid Sc₃Ga₅ from the Materials Project. The heat would be 0.07 eV on Ga1, 0.27 eV on Ga2 and 1.48 eV on Sc, in the growth that favours each. So those differences needn't be site preferences. The Cu prefers the site of Co to that of Ga1 by 1.13 eV where the host is grown poorest in Co, the site of Co to that of Ga1 by 0.48 eV where it is poorest in Ga, and the site of Co to that of Ga1 by 1.32 eV where it is poorest in Sc. At saturation the heat on Co is −0.44 eV, with chemical potentials, counted from the elements at 0 K, of −0.26 eV for Cu and −0.47 eV for Co, in equilibrium with solid ScGa₂ from the Materials Project and solid Sc₂CuGa₃ (structure by analogy). That heat depends on how stable solid Sc₂CuGa₃ really is, for which only a predicted structure was used. With little or no cost even then, it may dissolve far beyond the dilute limit, or form a compound that isn't listed.", "With the Cu on Co, relaxing moves the nearest atoms: 6 Ga by 0.06 Å outwards; 3 Sc by 0.12 Å outwards. The Cu stays on the site, and as nearest neighbours has 6 Ga at 2.60 Å and 3 Sc at 2.77 Å. By the cell's stress and the host's bulk modulus, each atom of Cu would swell the crystal by 2.5 Å³, or 15% of a mean atom's volume. The Cu has next to no moment.", "On Ga1 the Cu would change the volume by −3.0 Å³, and has 3 Ga at 2.51 Å and 6 Sc at 2.82 Å. On Ga2 it would change the volume by −2.0 Å³, and has 4 Ga at 2.48 to 2.62 Å and 2 Co at 2.62 Å. On Sc it would change the volume by −3.0 Å³, ends 0.91 Å off the site, and has 6 Ga at 2.57 to 2.67 Å, 2 Sc at 2.88 Å and 1 Co at 3.03 Å.", "No site between the atoms was calculated. Each cell was relaxed again after the Cu had been pushed 0.3 Å off its place, so that no symmetry could hold it. That gained no more than 0.02 eV. A lower form may still have been missed. Zero-point motion and the entropy of vibrations are left out.", "The remaining notes are on the crystal's structure and ground state.", "Learned potentials relaxed some other structures of this formula and put them higher, and DFT didn't calculate them, so one may still be lower."]}, "run_times": {"this_property": ["Choice of a supercell: 4 s on 16 vCPUs (AMD EPYC).", "r²SCAN single point, 11 runs: from 19 s (9 atoms, 1,050 k-points) to 12 min (54 atoms, 175 k-points, spin-polarised) on 16 vCPUs, summing to 34 min.", "r²SCAN relaxation in a fixed cell, 13 runs (54 atoms, 3×3×3 k-mesh): from 22 s (5 steps) to 11 min (spin-polarised, 9 steps) on 16 vCPUs, summing to 28 min.", "Together these used 17 vCPU-hours.", "Its runs, timed or not, include those on the perfect crystal, but not any shared ones behind its elements' energies and its competing phases."]}}